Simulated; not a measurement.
{"formula": "Ru2NbSn", "space_group": "I4/mmm", "property": "orbital make-up of the electronic states", "method": {"name": "r²SCAN, with Löwdin's projections of the states", "program": "our DFT code", "known_error": "In our tests on 61 crystals, our DFT code and VASP agreed within 0.05 eV on a centre and 1 point on a share nine times in ten, but another choice of orbitals often changes a share by 10 to 60% of itself, and typically moves a centre by 0.1 eV, or by 0.3 for an early metal's d and 0.7 for a metal's p."}, "notes": ["Our DFT code projects the states on free atoms' orbitals, made orthogonal by Löwdin's method, and our own script averages over energy, so counts and shares are approximate.", "A shell's centre is the mean energy of the middle 80% of its filled states, over all its element's atoms, and its marks are the means around their 10% and 90% points. Its count includes its share of the bonds, so a formally empty shell has one too.", "Energies are from the Fermi level, and states are counted down to −12 eV, or −17 for Nb 4d, Sn 5s and Sn 5p. A shell may have gaps between its marks, so its centre is a mean and needn't be a level. Weight in a distant band can pull a mark far out, and the centre too.", "Densities of states are of both spins, and are converged to about 5%, except beside narrow peaks and in dips. Those at the Fermi level are averaged over about 0.1 eV, so beside a steep edge they take in its tail.", "The rest of the states lies in shells that aren't named, such as most elements' outer s, or in no orbital, as between the atoms. Most metals' empty p shells aren't projected on, so their neighbours' counts and shares take in part of that weight.", "These states are calculated without spin–orbit coupling, which would split Sn 5p.", "The remaining notes are on the crystal's structure and ground state.", "The magnetic orders were compared without spin–orbit coupling, which is strong on Ru, and can change which is lowest.", "r²SCAN can give a metal moments that are too large, or that the real one lacks, and can choose the wrong order."], "caution": "The crystal's structure or ground state is in some doubt; see the notes after the results.", "values": {"filled_shells": {"Ru 4d": {"electrons_per_atom": 7.5, "centre_eV": -3.13, "lower_mark_eV": -5.3, "upper_mark_eV": -1.4}, "Nb 4d": {"electrons_per_atom": 4.0, "centre_eV": -3.71, "lower_mark_eV": -6.2, "upper_mark_eV": -1.6}, "Sn 5s": {"electrons_per_atom": 1.2, "centre_eV": -9.43, "lower_mark_eV": -10.3, "upper_mark_eV": -4.7}, "Sn 5p": {"electrons_per_atom": 2.7, "centre_eV": -4.79, "lower_mark_eV": -6.4, "upper_mark_eV": -2.2}}, "states_at_the_fermi_level_per_eV_per_atom": 0.49, "mean_states_per_eV_per_atom_in_ranges_from_the_fermi_level": {"−1.5 to 0 eV": 0.31, "−0.3 to 0 eV": 0.54, "0 to 0.3 eV": 0.56, "0 to 1.5 eV": 1.22}, "shares_at_the_fermi_level_percent": {"Ru 4d": 47, "Nb 4d": 40, "Sn 5p": 7, "Sn 5s": 1, "the rest": 5}, "states_at_the_fermi_level_per_eV_per_atom_of_its_element": {"Ru 4d": 0.46, "Nb 4d": 0.78, "Sn 5s": 0.022, "Sn 5p": 0.15}}, "structure": {"cell": {"a": 4.57, "c": 6.172}, "sites": [["Ru", "4d", 0, 0.5, 0.25], ["Nb", "2a", 0, 0, 0], ["Sn", "2b", 0, 0, 0.5]], "relaxed_in": "r²SCAN", "starting_structure": "a calculated one from the Open Quantum Materials Database"}, "ground_state": {"method": "r²SCAN", "program": "our DFT code", "energy_above_hull_meV_per_atom": 44, "magnetic_order": "antiferromagnetic"}, "notes_on_the_results": {"notes": ["Within 1.5 eV of the Fermi level the density of states, per eV and atom and averaged over about 0.1 eV, is highest (1.78) at +0.50 eV. Within 1.5 eV of the Fermi level it is lowest (0.058) at −0.80 eV.", "The remaining notes are on the crystal's structure and ground state.", "The crystal's relaxation began in space group Fm-3m with 4 atoms in the primitive cell, and didn't keep that symmetry.", "Another structure of this formula, one from OQMD in space group I4/mmm too, with much the same sites, lies 23 meV per atom below the crystal.", "Against the structure on which the magnetic orders were first compared, the lowest one's relaxation strains the crystal by up to 3.0%."]}, "run_times": {"this_property": ["Our DFT code, r²SCAN single point with density of states (8 atoms, 384 k-points, 2,475-point k-mesh for the density of states, spin-polarised): 18 s on 16 vCPUs (AMD EPYC)."]}}